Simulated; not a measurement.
{"formula": "Fr2NpCl6", "space_group": "Fm-3m", "property": "effective masses", "method": {"name": "r²SCAN+rVV10 without spin–orbit coupling or phonons, as the bare bands' conductivity masses, averaged over each edge's carriers at 300 K", "program": "The DFT code and BoltzTraP2 26.3.1"}, "notes": ["The distance to the next band is the least at one k-point, among the states within 0.1 eV of the edge.", "A density-of-states mass is that of one band with both spins which would hold as many carriers.", "The moments are held in their order, which a real crystal may have lost at 300 K. Another order, even of nearly the same energy, can halve or double a heavy mass.", "In reality an actinide's 5f bands are much changed by spin–orbit coupling and by correlation, which are left out, so the figures for any edge that is made of them are only a rough guide.", "The remaining notes are on the crystal's structure and ground state.", "Nearly all the compounds of Fr from which the hull is built are copies of like elements' compounds, so a missing competing phase is likelier than usual.", "A partly filled 5f shell has several states in r²SCAN, and a calculation can end in one that is up to 0.1 eV per atom above the lowest, with another gap and another ranking of the magnetic orders.", "The ground state's moments on neptunium are the spins alone, without the orbital moments that spin–orbit coupling brings. The real moments on neptunium, and their order, may be quite different, or they may vanish.", "r²SCAN puts the filled 5f levels of neptunium too high and the empty ones too low, so the real gap may be much wider than r²SCAN's, as it was by 1.5 to 2 eV in our tests of three dioxides.", "With spin–orbit coupling a gap in r²SCAN+rVV10 is usually too narrow, so it needn't be nearer the real one than the gap without.", "r²SCAN+rVV10 can choose the wrong magnetic order, or give one to a crystal that really has none."], "caution": "Some of these results are doubtful; see the notes after them.", "structure": {"cell": {"a": 10.615}, "sites": [["Fr", "8c", 0.25, 0.25, 0.25], ["Np", "4a", 0, 0, 0], ["Cl", "24e", 0.2455, 0, 0]], "relaxed_in": "r²SCAN+rVV10", "starting_structure": "a guess, made by putting other elements into another crystal's structure, with its cell estimated from like compounds, by learned potentials and a fit to DFT's volumes"}, "values": {"electron_mass_mₑ": 9.0, "electron_density_of_states_mass_mₑ": 8.2, "effective_density_of_conduction_states_at_300_K_per_cm3": 5.9e+20, "conduction_bottom_at": "L", "distance_to_the_next_conduction_band_of_its_spin_eV": 0.0, "distance_to_the_conduction_bottom_of_the_other_spin_eV": 0.49, "hole_mass_mₑ": 20, "hole_density_of_states_mass_mₑ": 12, "effective_density_of_valence_states_at_300_K_per_cm3": 1.1e+21, "valence_top_at": "L", "distance_to_the_next_valence_band_of_its_spin_eV": 0.0, "distance_to_the_valence_top_of_the_other_spin_eV": 1.25}, "ground_state": {"method": "r²SCAN+rVV10", "program": "dft", "energy_above_hull_meV_per_atom": 0, "magnetic_order": "ferromagnetic", "kind_of_order_is_decided_in_this_method": false}, "notes_on_the_results": {"notes": ["The gap of these bands, 1.81 eV, is well under HSE06's, 3.66, so their edges may be other states than the real ones, or have other shapes.", "The remaining notes are on the crystal's structure and ground state.", "The magnetic order is undecided, since the lowest states are too close to rank with confidence.", "The gap depends on the order: in r²SCAN+rVV10 and on the same k-points, another state, with opposed spins and no net moment, has a gap that is 0.09 eV wider."], "on_the_method": {"known_error": "We have no test on magnets or on bands as narrow as its electrons' and holes', whose masses depend strongly on the functional, and whose real carriers often hop as small polarons."}}, "run_times": {"this_property": ["r²SCAN+rVV10 single point with band energies, 2 runs (9 atoms, 128 k-points, spin-polarised): 45 s (bands at 6 k-points) and 63 s (bands at 16 k-points) on 4 vCPUs (Intel Xeon).", "r²SCAN+rVV10 single point with band energies, 3 runs (9 atoms, 128 k-points, spin-polarised): from 46 s (bands at 67 k-points) to 99 s (bands at 320 k-points) on 16 vCPUs (Intel Xeon), summing to 3.5 min.", "BoltzTraP2, band interpolation and Boltzmann transport (9 atoms, 8 bands, 65 irreducible k-points): 4 s on 4 vCPUs (AMD EPYC).", "Together these used 64 vCPU-minutes."]}}